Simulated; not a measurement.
{"formula": "GaP", "space_group": "F-43m", "property": "a dopant's or impurity's charge states, levels and formation energy", "of": {"defect": "Ru on Ga's site"}, "series": ["Guests on Ga's site in GaP (F-43m)", "Ru on Ga's site in different crystals"], "results": {"r²SCAN": {"method": {"name": "r²SCAN supercell at one k-point, searched from several starting structures in PBEsol, with more supplied afterwards, corrected for its size, and set against HSE06's band edges, with the energies of the states that are stable or nearly so from a larger supercell of 128 atoms", "program": "VASP 6.6.1 for the supercells and the alignment of the band edges, and our DFT code for the host's permittivities, gap in HSE06 and competing phases, with our own scripts for the search, the relaxations and the size correction", "known_error": "As it's run here, against 33 measured levels of 4d and 5d metals on a site (21 in Si or Ge), this method was 0.18 eV off on average, or 14% of the gap (35% at worst), and mostly too high, where guessing mid-gap is 26% off. Any that it didn't find in the gap (5) count as at its edge. That passed our mark. The tests of the method as it's run here weren't blind: the calculation, and our rules for which values count, were refined after results on those cases had been seen, though nothing was fitted to them. Formation energies were checked only for 8 interstitial 3d metals in Si, and were 0.43 eV (16%) from measured ones on average, and mostly too low.", "formation_energies": "They are VASP's, all lowered by 0.03 eV, which is our DFT code's difference from it on single points at a charge of 0, each with its own elements. That is because VASP's PAW files here are lighter."}, "values": {"host_band_gap_in_HSE06_eV": 2.26, "stable_charges": [1, 0, -1, -2], "transition_levels": [{"charges": "+1/0", "above_valence_band_eV": 0.81, "below_conduction_band_eV": 1.44}, {"charges": "0/-1", "above_valence_band_eV": 1.4, "below_conduction_band_eV": 0.86}, {"charges": "-1/-2", "above_valence_band_eV": 2.02, "below_conduction_band_eV": 0.24}], "formation_energy_with_fermi_level_at_valence_band_top_eV": {"+1": 1.25, "0": 2.06, "-1": 3.46, "-2": 5.48, "-3": 8.23}, "formation_energy_with_fermi_level_in_mid_gap_eV": 2.06, "growth_for_these_energies": {"favours_the_defect": "most", "chemical_potentials_from_elements_at_0_K_eV": {"Ru": -0.64, "Ga": -0.34}, "in_equilibrium_with": ["solid RuGa₂ from the Materials Project", "solid RuP₂ from the Materials Project"]}, "unpaired_electrons": {"+1": 0, "0": 1, "-1": 0, "-2": 3}}, "bader_charges": {"method": "Bader's partition of r²SCAN's density in our DFT code, on VASP's structures and spins, in units of e. They are usually much smaller than formal charges.", "by_the_cell's_charge": {"+1": {"guest": 0.23, "atom_that_it_replaces": 0.92, "nearest_neighbours": [{"element": "P", "count": 4, "mean_charge": -0.66, "in_the_perfect_crystal": -0.92}]}, "0": {"guest": 0.19, "atom_that_it_replaces": 0.92, "nearest_neighbours": [{"element": "P", "count": 4, "mean_charge": -0.7, "in_the_perfect_crystal": -0.92}]}, "−1": {"guest": 0.09, "atom_that_it_replaces": 0.92, "nearest_neighbours": [{"element": "P", "count": 4, "mean_charge": -0.71, "in_the_perfect_crystal": -0.92}]}, "−2": {"guest": 0.08, "atom_that_it_replaces": 0.92, "nearest_neighbours": [{"element": "P", "count": 4, "mean_charge": -0.8, "in_the_perfect_crystal": -0.92}]}}}, "second_code": {"method": "Our DFT code repeated the stable states in r²SCAN as single points on VASP's structures and spins, with its own PAW files and its own energies of the elements. It then searched each for a lower electronic state, with the spin free and the atoms held. The structures, the band edges, any change in a larger supercell and any hydrogen-like estimate are taken from the first calculation, so those aren't checked.", "levels_above_valence_band": {"(+1/0)": {"VASP_eV": 0.81, "dft_eV": 0.81, "difference_as_percent_of_the_gap": -0.3}, "(0/−1)": {"VASP_eV": 1.4, "dft_eV": 1.39, "difference_as_percent_of_the_gap": -0.3}, "(−1/−2)": {"VASP_eV": 2.02, "dft_eV": 2.0, "difference_as_percent_of_the_gap": -0.9}}, "formation_energy_from_the_elements_in_mid_gap": {"VASP_eV": 1.79, "dft_eV": 1.76, "difference_as_percent": -1.8}, "search_by_charge": {"+1": "It found no state more than 0.05 eV lower.", "0": "It found no state more than 0.05 eV lower.", "−1": "It found no state more than 0.05 eV lower.", "−2": "It found no state more than 0.05 eV lower."}}, "g0w0": {"method": "Our DFT code ran G₀W₀ from r²SCAN, without spin–orbit coupling, on the host's own cell, with a k-mesh of 4×4×4, and on the defect's closed shells, with the supercell's 54 sites and one k-point. A closed shell's quasiparticle gives the level with the atoms held, and our own code corrects that for the cell's size, taking its charge as a point. VASP's energy of the relaxation that follows is added where an electron leaves, and subtracted where one arrives. A level that takes several electrons at once is the mean of its steps. These levels weren't converged in the cell's size or checked against measurements, and a d or f level can depend strongly on the functional from which G₀W₀ starts.", "host's_gap_eV": 2.4, "levels": {"(+1/0)": {"r²SCAN's_level_as_percent_of_HSE06's_gap": 36, "G₀W₀'s_level_above_its_valence_band_eV": 0.91, "as_percent_of_its_gap": 38, "steps": [{"from_charge": 1, "to_charge": 0, "G₀W₀'s_level_with_the_atoms_held_eV": 1.01, "r²SCAN's_relaxation_energy_eV": 0.23, "change_in_a_larger_supercell_eV": 0.12}]}, "(0/−1)": {"r²SCAN's_level_as_percent_of_HSE06's_gap": 62, "G₀W₀'s_level_above_its_valence_band_eV": 1.59, "as_percent_of_its_gap": 66, "steps": [{"from_charge": -1, "to_charge": 0, "G₀W₀'s_level_with_the_atoms_held_eV": 1.24, "r²SCAN's_relaxation_energy_eV": 0.23, "change_in_a_larger_supercell_eV": 0.11}]}}}}, "HSE06": {"method": {"name": "HSE06 supercell at one k-point, with the atoms relaxed from where r²SCAN left them after a search in PBEsol, and from the structures that were supplied afterwards, and corrected for its size, with r²SCAN's changes of energy in a larger supercell of 128 atoms", "program": "Our DFT code, after the semilocal runs in VASP 6.6.1, with our own scripts for the search, the relaxations and the size correction", "known_error": "As it's run here, against 33 measured levels of 4d and 5d metals on a site (21 in Si or Ge), this method was 0.12 eV off on average, or 10% of the gap (32% at worst), and mostly too high, where guessing mid-gap is 26% off. Any that it didn't find in the gap (6) count as at its edge. That passed our mark. The tests of the method as it's run here weren't blind: the calculation, and our rules for which values count, were refined after results on those cases had been seen, though nothing was fitted to them."}, "values": {"host_band_gap_eV": 2.26, "stable_charges": [1, 0, -1, -2], "transition_levels": [{"charges": "+1/0", "above_valence_band_eV": 0.74, "below_conduction_band_eV": 1.52}, {"charges": "0/-1", "above_valence_band_eV": 1.36, "below_conduction_band_eV": 0.9}, {"charges": "-1/-2", "above_valence_band_eV": 1.96, "below_conduction_band_eV": 0.3}], "capture_of_a_carrier": {"charge_before": -1, "captures": "hole", "zero_phonon_line_eV": 1.36, "relaxation_energy_eV": 0.28, "mean_phonon_energy_meV": 28, "huang_rhys_factor": 10.1, "classical_barrier_to_nonradiative_capture_eV": 1.02, "emission_peak_if_radiative_eV": 1.07, "emission_width_at_300_K_eV": 0.3}}}, "DD-RSH-CAM": {"method": {"name": "DD-RSH-CAM supercell at one k-point, with the atoms relaxed from where r²SCAN left them after a search in PBEsol, and from the structures that were supplied afterwards, and corrected for its size, with r²SCAN's changes of energy in a larger supercell of 128 atoms", "program": "Our DFT code, after the semilocal runs in VASP 6.6.1, with our own scripts for the search, the relaxations and the size correction", "known_error": "As it's run here, against 31 measured levels of 4d and 5d metals on a site (21 in Si or Ge), this method was 0.17 eV off on average, or 13% of the gap (32% at worst), and mostly too high, where guessing mid-gap is 25% off. Any that it didn't find in the gap (6) count as at its edge. That passed our mark. It gave no value for 2 more. The tests of the method as it's run here weren't blind: the calculation, and our rules for which values count, were refined after results on those cases had been seen, though nothing was fitted to them."}, "values": {"host_band_gap_eV": 2.31, "stable_charges": [1, 0, -1, -2], "transition_levels": [{"charges": "+1/0", "above_valence_band_eV": 0.79, "below_conduction_band_eV": 1.52}, {"charges": "0/-1", "above_valence_band_eV": 1.45, "below_conduction_band_eV": 0.86}, {"charges": "-1/-2", "above_valence_band_eV": 1.93, "below_conduction_band_eV": 0.38}], "capture_of_a_carrier": {"charge_before": -1, "captures": "hole", "zero_phonon_line_eV": 1.45, "relaxation_energy_eV": 0.29, "mean_phonon_energy_meV": 28, "huang_rhys_factor": 10.6, "classical_barrier_to_nonradiative_capture_eV": 1.14, "emission_peak_if_radiative_eV": 1.16, "emission_width_at_300_K_eV": 0.3}}}}, "formation_energy_from_the_elements_in_mid_gap": {"about": "The guest comes from its element at 0 K, and any atom that it replaces returns to its own, so no compound limits their chemical potentials. The Fermi level is in the middle of HSE06's gap, and each method has its own lowest charge there. The elements have r²SCAN's structures and magnetic orders in each method, but for weak moments and moves worth under 0.05 eV, and any change that r²SCAN found in a larger supercell is added in each. Unless it's noted otherwise, the r²SCAN and rev-vdW-DF2 values are VASP's, shifted by our DFT code's difference from it on single points in r²SCAN. The HSE06 value comes from the same code and supercells as its levels, with no dispersion forces. The rev-vdW-DF2 value comes from single points in VASP on r²SCAN's structures and spins, at each charge within 0.5 eV of the lowest in r²SCAN. HSE06's and rev-vdW-DF2's formation energies haven't been checked against measurements. HSE06's value rests on elemental Ru, and a hybrid is poorly suited to a metal with partly filled d bands.", "r²SCAN": {"program": "VASP, shifted towards our DFT code", "charge": 0, "energy_eV": 1.76}, "HSE06": {"program": "our DFT code", "charge": 0, "energy_eV": 1.64, "by_charge_with_fermi_level_at_valence_band_top_eV": {"+1": 0.9, "0": 1.64, "−1": 3.0, "−2": 4.96}}, "rev-vdW-DF2": {"program": "VASP, shifted towards our DFT code", "charge": 0, "energy_eV": 1.79}, "agreement": {"on_the_sign": "they agree", "spread_eV": 0.15, "spread_as_percent_of_the_mean_size": 9}}, "explaining_quantities": {"about": "These are for the first supercell, and the charges that came out stable, except those whose energy is only an estimate. Each functional relaxes from the last one's structure, and stops once it's predicted to gain under 8 meV more (16 in r²SCAN, after its first step), so distances may be a few hundredths of an Å off its own minimum, or still the last one's. One k-point can split bonds that should be equal, by as much as 6% for a soft centre in a narrow gap, and so a splitting of that size doesn't show a real distortion. A guest's move off its site may be false too. Orbitals are Kohn–Sham ones at the supercell's one k-point, which misses the band edges, and count from that functional's own valence-band top with no correction for the cell's charge, so they aren't transition levels. The nearest atoms needn't all be bonded.", "host_band_edges_on_r²SCAN's_structure_with_the_mean_potentials_aligned": {"r²SCAN": {"valence_band_top_eV": 0.0, "conduction_band_bottom_eV": 1.85}, "HSE06": {"valence_band_top_eV": -0.25, "conduction_band_bottom_eV": 2.01}}, "host_static_permittivity_in_r²SCAN_principal_values": [11.4, 11.4, 11.4], "r²SCAN": {"moments_and_shares": "within VASP's atomic spheres", "nearest_atoms_of_the_replaced_atom_Å": {"P": [2.36, 2.36, 2.36, 2.36]}, "by_charge": {"+1": {"nearest_atoms_Å": {"P": [2.29, 2.29, 2.29, 2.29]}, "guest_off_its_site_Å": 0.05, "largest_move_of_a_host_atom_Å": 0.1, "the_cell's_moment_μB": 0, "highest_filled_orbital": {"eV": -0.29, "percent_on_the_guest": 7}, "lowest_empty_orbital": {"eV": 0.75, "percent_on_the_guest": 55}}, "0": {"nearest_atoms_Å": {"P": [2.29, 2.29, 2.29, 2.31]}, "guest_off_its_site_Å": 0.06, "largest_move_of_a_host_atom_Å": 0.11, "the_cell's_moment_μB": 1, "moment_on_the_guest_μB": 0.5, "highest_filled_orbital": {"eV": 0.45, "percent_on_the_guest": 53}, "lowest_empty_orbital": {"eV": 1.14, "percent_on_the_guest": 56}}, "-1": {"nearest_atoms_Å": {"P": [2.26, 2.27, 2.27, 2.28]}, "guest_off_its_site_Å": 0.23, "largest_move_of_a_host_atom_Å": 0.23, "the_cell's_moment_μB": 0, "highest_filled_orbital": {"eV": 0.76, "percent_on_the_guest": 57}, "lowest_empty_orbital": {"eV": 1.59, "percent_on_the_guest": 53}}, "-2": {"nearest_atoms_Å": {"P": [2.29, 2.29, 2.29, 2.29]}, "guest_off_its_site_Å": 0.0, "largest_move_of_a_host_atom_Å": 0.07, "the_cell's_moment_μB": 3, "moment_on_the_guest_μB": 1.48, "highest_filled_orbital": {"eV": 1.43, "percent_on_the_guest": 51}, "lowest_empty_orbital": {"eV": 1.79, "percent_on_the_guest": 56}}}}, "HSE06": {"moments_and_shares": "Hirshfeld's and Voronoi's, in our DFT code", "nearest_atoms_of_the_replaced_atom_Å": {"P": [2.36, 2.36, 2.36, 2.36]}, "by_charge": {"+1": {"nearest_atoms_Å": {"P": [2.26, 2.26, 2.27, 2.27]}, "guest_off_its_site_Å": 0.07, "largest_move_of_a_host_atom_Å": 0.13, "the_cell's_moment_μB": 0, "highest_filled_orbital": {"eV": -0.35, "percent_on_the_guest": 3}, "lowest_empty_orbital": {"eV": 1.22, "percent_on_the_guest": 35}}, "0": {"nearest_atoms_Å": {"P": [2.27, 2.27, 2.28, 2.3]}, "guest_off_its_site_Å": 0.07, "largest_move_of_a_host_atom_Å": 0.14, "the_cell's_moment_μB": 1, "moment_on_the_guest_μB": 0.53, "highest_filled_orbital": {"eV": 0.25, "percent_on_the_guest": 31}, "lowest_empty_orbital": {"eV": 1.57, "percent_on_the_guest": 36}}, "-1": {"nearest_atoms_Å": {"P": [2.25, 2.26, 2.26, 2.27]}, "guest_off_its_site_Å": 0.25, "largest_move_of_a_host_atom_Å": 0.25, "the_cell's_moment_μB": 0, "highest_filled_orbital": {"eV": 0.59, "percent_on_the_guest": 35}, "lowest_empty_orbital": {"eV": 2.1, "percent_on_the_guest": 32}}, "-2": {"nearest_atoms_Å": {"P": [2.3, 2.3, 2.3, 2.3]}, "guest_off_its_site_Å": 0.01, "largest_move_of_a_host_atom_Å": 0.06, "the_cell's_moment_μB": 3, "moment_on_the_guest_μB": 1.64, "highest_filled_orbital": {"eV": 1.33, "percent_on_the_guest": 33}, "lowest_empty_orbital": {"eV": 2.42, "percent_on_the_guest": 30}}}}, "DD-RSH-CAM": {"moments_and_shares": "Hirshfeld's and Voronoi's, in our DFT code", "nearest_atoms_of_the_replaced_atom_Å": {"P": [2.36, 2.36, 2.36, 2.36]}, "by_charge": {"+1": {"nearest_atoms_Å": {"P": [2.26, 2.26, 2.27, 2.27]}, "guest_off_its_site_Å": 0.06, "largest_move_of_a_host_atom_Å": 0.14, "the_cell's_moment_μB": 0, "highest_filled_orbital": {"eV": -0.34, "percent_on_the_guest": 3}, "lowest_empty_orbital": {"eV": 1.39, "percent_on_the_guest": 34}}, "0": {"nearest_atoms_Å": {"P": [2.26, 2.26, 2.27, 2.29]}, "guest_off_its_site_Å": 0.07, "largest_move_of_a_host_atom_Å": 0.14, "the_cell's_moment_μB": 1, "moment_on_the_guest_μB": 0.58, "highest_filled_orbital": {"eV": 0.2, "percent_on_the_guest": 28}, "lowest_empty_orbital": {"eV": 1.75, "percent_on_the_guest": 34}}, "-1": {"nearest_atoms_Å": {"P": [2.24, 2.26, 2.26, 2.27]}, "guest_off_its_site_Å": 0.25, "largest_move_of_a_host_atom_Å": 0.26, "the_cell's_moment_μB": 0, "highest_filled_orbital": {"eV": 0.56, "percent_on_the_guest": 33}, "lowest_empty_orbital": {"eV": 2.26, "percent_on_the_guest": 31}}, "-2": {"nearest_atoms_Å": {"P": [2.3, 2.3, 2.31, 2.31]}, "guest_off_its_site_Å": 0.01, "largest_move_of_a_host_atom_Å": 0.06, "the_cell's_moment_μB": 3, "moment_on_the_guest_μB": 1.79, "highest_filled_orbital": {"eV": 1.26, "percent_on_the_guest": 30}, "lowest_empty_orbital": {"eV": 2.63, "percent_on_the_guest": 23}}}}}, "structure": {"host": {"relaxed_in": "r²SCAN", "relaxed_by": "our DFT code", "cell": {"a": 5.452}, "sites": [["Ga", "4a", 0, 0, 0], ["P", "4c", 0.25, 0.25, 0.25]], "starting_structure": "a measured one from the Crystallography Open Database"}, "defect_in_r²SCAN": {"supercell_vectors_Å": [[-8.178, 0.0, 8.178], [0.0, 8.178, 8.178], [-8.178, 8.178, 0.0]], "the_16_nearest_atoms_from_the_guest_by_charge_Å": {"+1": [["P", 1.33, -1.29, -1.34], ["P", -1.35, -1.29, 1.33], ["P", 1.3, 1.36, 1.3], ["P", -1.31, 1.36, -1.31], ["Ga", 2.74, -2.68, 0.03], ["Ga", 0.02, -2.68, 2.74], ["Ga", -0.03, -2.68, -2.75], ["Ga", -2.75, -2.68, -0.04], ["Ga", 2.73, 0.03, 2.73], ["Ga", -2.73, 0.04, -2.73], ["Ga", -2.75, 0.08, 2.73], ["Ga", 2.73, 0.08, -2.74], ["Ga", 2.72, 2.78, -0.04], ["Ga", -0.04, 2.78, 2.72], ["Ga", 0.02, 2.78, -2.73], ["Ga", -2.73, 2.78, 0.03]], "0": [["P", 1.31, -1.36, -1.29], ["P", -1.29, -1.36, 1.31], ["P", 1.38, 1.21, 1.38], ["P", -1.38, 1.23, -1.38], ["Ga", 2.72, 2.65, 0.0], ["Ga", 0.01, 2.65, 2.73], ["Ga", -2.73, 2.65, -0.01], ["Ga", -0.01, 2.66, -2.73], ["Ga", -2.71, -0.04, 2.72], ["Ga", 2.72, -0.04, -2.72], ["Ga", -2.71, -2.76, -0.01], ["Ga", -0.01, -2.76, -2.71], ["Ga", 2.72, -2.77, 0.01], ["Ga", 0.01, -2.77, 2.72], ["Ga", -2.75, -0.07, -2.76], ["Ga", 2.76, -0.07, 2.76]], "-1": [["P", 1.43, 0.99, 1.44], ["P", 1.25, -1.45, -1.22], ["P", -1.22, -1.45, 1.26], ["P", -1.44, 1.04, -1.44], ["Ga", 2.74, 2.45, 0.06], ["Ga", -2.73, 2.47, -0.04], ["Ga", -0.04, 2.47, -2.73], ["Ga", 0.06, 2.46, 2.74], ["Ga", 2.7, -0.21, -2.68], ["Ga", -2.68, -0.22, 2.7], ["Ga", -2.67, -2.88, 0.02], ["Ga", 0.02, -2.88, -2.67], ["Ga", -2.78, -0.24, -2.78], ["Ga", 2.7, -2.88, 0.0], ["Ga", 0.0, -2.88, 2.7], ["Ga", 2.8, -0.24, 2.8]], "-2": [["P", -1.32, -1.32, 1.33], ["P", 1.32, -1.32, -1.32], ["P", 1.32, 1.32, 1.33], ["P", -1.33, 1.32, -1.32], ["Ga", -0.04, -2.7, 2.7], ["Ga", 2.7, -2.7, -0.04], ["Ga", 2.7, 0.05, 2.7], ["Ga", 0.04, -2.7, -2.7], ["Ga", -2.7, -2.7, 0.04], ["Ga", -2.7, 0.05, -2.7], ["Ga", -0.05, 2.7, -2.7], ["Ga", 2.7, 2.7, 0.04], ["Ga", -2.7, 2.71, -0.05], ["Ga", 2.7, -0.04, -2.71], ["Ga", 0.05, 2.7, 2.71], ["Ga", -2.71, -0.04, 2.71]]}}}, "notes": {"on all the methods": ["Charges from +1 to −3 were calculated, in a supercell of 54 atoms whose images lie 11.6 Å apart. There, at one mean-value k-point, away from Γ, VASP relaxed 40 defect structures with PBEsol, and then, with r²SCAN, the best at each charge that the defect held. A relaxation stops, often at its first step in the second functional, once it is predicted to gain under 4 meV more in the first or 8 meV in the second (16 after its first step), and that gain is counted. One that runs out of steps may have up to 50 meV left. The size correction (after Kumagai and Oba) uses a static permittivity of 11.4. Of the structures in PBEsol, 20 began from random distortions, at charges of +1, 0, −1, −2 and −3. Where PBEsol left other forms near the best there, the lowest few were relaxed in r²SCAN too. That stage found no clearly lower state that is counted. After all that, one more structure was supplied, since other runs of ours suggested a lower state or a further stable charge. At −2 there was one from a separate search of ours for the same defect, in r²SCAN and HSE06, whose moves of the atoms were copied from a wider supercell. That one was relaxed in r²SCAN in the first supercell and, if it was sound there, in the larger one, which decides. That lowered r²SCAN's own state by 0.09 eV at −2. No such find was supplied at other charges, whose changes in the larger supercell stay as they were.", "Only the nearest neighbours are listed, so longer bonds may be left out.", "Every value leaves out spin–orbit coupling, which in r²SCAN narrows the host's gap by 0.03 eV (1%).", "The host was relaxed with its symmetry kept. On a coarser k-mesh that both codes took, VASP's gap with the supercell's PAW files differs from our DFT code's in HSE06 by +0.000 eV (+0.0%), and in DD-RSH-CAM by +0.011 eV (+0.5%).", "DD-RSH-CAM's share of exact exchange comes from the electronic permittivity in r²SCAN, and wasn't made self-consistent. Fitted to the screening in the random-phase approximation on r²SCAN's bands, its inverse range is 1.25 Å⁻¹.", "The search can still miss a lower structure. In 91 settled defects of a random sample, twelve further random starting structures at each charge that they held lowered the least energy at some Fermi level by over 0.1 eV in 11, in r²SCAN's first supercell. The median of those falls was 0.4 eV (17% of the gap), and the largest 1.9 eV. Counting unstable charges too, 27 of 424 states fell by over 0.1 eV. This record's values include no such further random structures.", "To scale any error here, 0.1 eV is 4.4% of this crystal's gap in HSE06. The tests and other runs of ours that the methods' notes cite mostly used earlier builds of the programs."], "on r²SCAN": ["Aligned by the mean electrostatic potential, HSE06's valence-band top lies 0.25 eV below r²SCAN's, and its conduction-band bottom 0.16 eV above r²SCAN's, whose gap is 1.85 eV with the supercell's settings. Unless it is said below, a deep level stays put while those edges move, so its depth changes by that edge's shift.", "With r²SCAN, VASP also relaxed the states that are stable or nearly so in a larger supercell, of 128 atoms whose images lie 15.4 Å apart, and corrected them likewise. That changed their energies by 0.00 eV at +1, +0.13 eV at 0, +0.24 eV at −1 and −0.02 eV at −2. The results include those changes, while the structures and the relaxation that follows a capture are the first cell's. Any other charge takes the change of the nearest one that was repeated. Counting from the valence-band top, the first cell alone gave (+1/0) at 0.69 eV; (0/−1) at 1.28 eV. A still larger cell might move (+1/0), (0/−1), (−1/−2) and the formation energy by up to as much again, either way.", "At a charge of −1, it has 4 P at 2.27 Å, where Ga had 4 P at 2.36 Å. At a charge of −2, with three unpaired electrons and 72% of the atoms' spin on one Ru, it has 4 P at 2.29 Å, where Ga had 4 P at 2.36 Å. At a charge of 0, with one unpaired electron and 66% of the atoms' spin on one Ru, it has 4 P at 2.29 Å, where Ga had 4 P at 2.36 Å. At a charge of +1, it has 4 P at 2.29 Å, where Ga had 4 P at 2.36 Å.", "At a charge of −1 the defect can capture a hole from the valence-band top, which frees 1.40 eV. Of that relaxation, 0.03 eV is the correction for the cell's size, mostly for the ions' polarisation beyond it. The motion and its forces are only those within the cell. By the forces that set off that motion, the phonons' mean energy is 29 meV, and so the Huang–Rhys factor is 8.1. That makes the band 0.19 eV wide at half its height in the cold, and 0.27 eV at 300 K. The two states' parabolas cross 1.5 eV up, which is the classical barrier to capture without light. Any error in HSE06's gap passes into these energies. Stiff modes rule the phonons' mean energy, so the Huang–Rhys factor is a lower bound. This isn't the light of a transition within Ru's own d or f shells, which wasn't calculated. In our tests of an earlier version of this method in GaN, emission peaks were 0.15 to 0.9 eV too low, or 4 to 26% of its gap.", "Where Ru has a partly filled d or f shell, its levels are less sure, since r²SCAN misplaces such a shell. That near the conduction-band bottom, and at so high a charge, (−1/−2) may not lie in the gap at all, given the error of the correction for the cell's size.", "The chemical potentials rest on energies at 0 K in r²SCAN, by our DFT code, of the elements, the host and any competing phases, each relaxed within its symmetry and searched for lower magnetic states in small cells. Those phases were picked from lists of known and predicted crystals by earlier calculations and learned potentials' estimates, so one may have been missed. Unmeasured cells that seem to be only the host with a little of the guest weren't counted."], "on HSE06": ["Our DFT code then relaxed the perfect cell and nine of the defect's structures in HSE06, on the same lattice. The perfect cell's atoms hardly moved. The valence-band top is the perfect cell's highest level, moved by HSE06's step from its k-point to the true top, and the gap of 2.3 eV is HSE06's by our DFT code.", "At each structure's end our DFT code searched for a lower electronic state, with the net spin free. The atoms were held in that search, so it can miss a state that is lower only once they have moved. For the states that count it found none more than 0.03 eV lower.", "Last, this hybrid relaxed the defect straight from each supplied structure. At −2 that gave the state that counts, whose gain on relaxing is from there.", "With r²SCAN, VASP also relaxed the states that are stable or nearly so in a larger supercell, of 128 atoms whose images lie 15.4 Å apart, and corrected them likewise. That changed their energies by 0.00 eV at +1, +0.13 eV at 0, +0.24 eV at −1 and −0.02 eV at −2. HSE06 wasn't run in that cell, and its energies at those charges are given the same changes. A still larger cell might move a level by up to as much again, either way. Any other charge takes the change of the nearest one that was repeated.", "As the Fermi level rises through the gap, the defect's charge goes from +1 to 0, then −1, then −2. (+1/0) lies 0.74 eV above the valence-band top and 1.52 eV below the conduction-band bottom. (0/−1) lies 1.36 eV above the valence-band top and 0.90 eV below the conduction-band bottom. (−1/−2) lies 1.96 eV above the valence-band top and 0.30 eV below the conduction-band bottom.", "Counting from the valence-band top, the study from r²SCAN's energies, in the same gap, has (+1/0) at 0.81 eV; (0/−1) at 1.40 eV; (−1/−2) at 2.02 eV.", "At a charge of −1, it has 4 P at 2.26 Å, where Ga had 4 P at 2.36 Å. At a charge of 0, with one unpaired electron and 52% of the atoms' spin on one Ru, it has 4 P at 2.27 to 2.30 Å, where Ga had 4 P at 2.36 Å. At a charge of −2, with three unpaired electrons and 54% of the atoms' spin on one Ru, it has 4 P at 2.30 Å, where Ga had 4 P at 2.36 Å. At a charge of +1, it has 4 P at 2.27 Å, where Ga had 4 P at 2.36 Å.", "The defect's own relaxation in HSE06 gained 0.01 eV at +1, 0.01 eV at 0, 0.01 eV at −1, 0.04 eV at −2 and 0.01 eV at −3.", "At a charge of −1 the defect can capture a hole from the valence-band top, which frees 1.36 eV. The atoms then move, by 2.7 amu^½ Å in mass-weighted distance, and give 0.28 eV to phonons, so the emission peaks at 1.07 eV. Of that relaxation, 0.03 eV is the correction for the cell's size, mostly for the ions' polarisation beyond it. The motion and its forces are only those within the cell. By the forces that set off that motion, the phonons' mean energy is 28 meV, and so the Huang–Rhys factor is 10. That makes the band 0.21 eV wide at half its height in the cold, and 0.30 eV at 300 K. The two states' parabolas cross 1.0 eV up, which is the classical barrier to capture without light. Any error in HSE06's gap passes into these energies. Stiff modes rule the phonons' mean energy, so the Huang–Rhys factor is a lower bound. This isn't the light of a transition within Ru's own d or f shells, which wasn't calculated. This hybrid's light, as it's calculated here, wasn't checked against measurement.", "Where Ru has a partly filled d or f shell, its levels are less sure, since its starting structures and spins come mostly from semilocal functionals, and a hybrid too can misplace such a shell. That near the conduction-band bottom, and at so high a charge, (−1/−2) may not lie in the gap at all, given the error of the correction for the cell's size."], "on DD-RSH-CAM": ["Our DFT code then relaxed the perfect cell and nine of the defect's structures in DD-RSH-CAM, on the same lattice. The perfect cell's atoms hardly moved. The valence-band top is the perfect cell's highest level, moved by DD-RSH-CAM's step from its k-point to the true top, and the gap of 2.3 eV is DD-RSH-CAM's by our DFT code. DD-RSH-CAM's share of exact exchange falls from 100% at short range to 11% at long range, which is the inverse of the crystal's electronic permittivity, and is half way between at 0.4 Å.", "At each structure's end our DFT code searched for a lower electronic state, with the net spin free. The atoms were held in that search, so it can miss a state that is lower only once they have moved. For the states that count it found none more than 0.03 eV lower.", "Last, this hybrid relaxed the defect straight from each supplied structure. At −2 that gave the state that counts, whose gain on relaxing is from there.", "With r²SCAN, VASP also relaxed the states that are stable or nearly so in a larger supercell, of 128 atoms whose images lie 15.4 Å apart, and corrected them likewise. That changed their energies by 0.00 eV at +1, +0.13 eV at 0, +0.24 eV at −1 and −0.02 eV at −2. DD-RSH-CAM wasn't run in that cell, and its energies at those charges are given the same changes. A still larger cell might move a level by up to as much again, either way. Any other charge takes the change of the nearest one that was repeated.", "As the Fermi level rises through the gap, the defect's charge goes from +1 to 0, then −1, then −2. (+1/0) lies 0.79 eV above the valence-band top and 1.52 eV below the conduction-band bottom. (0/−1) lies 1.45 eV above the valence-band top and 0.86 eV below the conduction-band bottom. (−1/−2) lies 1.93 eV above the valence-band top and 0.38 eV below the conduction-band bottom.", "Counting from the valence-band top, the study from r²SCAN's energies, in HSE06's gap of 2.3 eV, has (+1/0) at 0.81 eV; (0/−1) at 1.40 eV; (−1/−2) at 2.02 eV. That puts (+1/0) 1.45 eV, (0/−1) 0.86 eV and (−1/−2) 0.24 eV below HSE06's conduction-band bottom.", "At a charge of −1, it has 4 P at 2.26 Å, where Ga had 4 P at 2.36 Å, and lies 0.3 Å off the site. At a charge of 0, with one unpaired electron and 58% of the atoms' spin on one Ru, it has 4 P at 2.26 to 2.29 Å, where Ga had 4 P at 2.36 Å. At a charge of −2, with three unpaired electrons and 59% of the atoms' spin on one Ru, it has 4 P at 2.31 Å, where Ga had 4 P at 2.36 Å. At a charge of +1, it has 4 P at 2.27 Å, where Ga had 4 P at 2.36 Å.", "The defect's own relaxation in DD-RSH-CAM gained 0.02 eV at +1, 0.01 eV at 0, 0.02 eV at −1, 0.04 eV at −2 and 0.02 eV at −3.", "At a charge of −1 the defect can capture a hole from the valence-band top, which frees 1.45 eV. The atoms then move, by 2.8 amu^½ Å in mass-weighted distance, and give 0.29 eV to phonons, so the emission peaks at 1.16 eV. Of that relaxation, 0.03 eV is the correction for the cell's size, mostly for the ions' polarisation beyond it. The motion and its forces are only those within the cell. By the forces that set off that motion, the phonons' mean energy is 28 meV, and so the Huang–Rhys factor is 11. That makes the band 0.21 eV wide at half its height in the cold, and 0.30 eV at 300 K. The two states' parabolas cross 1.1 eV up, which is the classical barrier to capture without light. Any error in DD-RSH-CAM's gap passes into these energies. Stiff modes rule the phonons' mean energy, so the Huang–Rhys factor is a lower bound. This isn't the light of a transition within Ru's own d or f shells, which wasn't calculated. This hybrid's light, as it's calculated here, wasn't checked against measurement.", "Where Ru has a partly filled d or f shell, its levels are less sure, since its starting structures and spins come mostly from semilocal functionals, and a hybrid too can misplace such a shell."]}, "run_times": ["HSE06 single point, with a search for lower states, in our DFT code (54 atoms): 12 s on one H200.", "HSE06 relaxation, with a search for lower states, in our DFT code (54 atoms): 13 s on one H200.", "HSE06 band edges of the host in our DFT code (2 atoms): 6 s on 16 vCPUs (AMD EPYC).", "HSE06 relaxation, with a search for lower states, in our DFT code, 8 runs (54 atoms): 499 to 1,570 s each on 8 vCPUs (Intel Xeon).", "DD-RSH-CAM single point, with a search for lower states, in our DFT code (54 atoms): 22 s on one H200.", "DD-RSH-CAM relaxation, with a search for lower states, in our DFT code (54 atoms): 11 s on one H200.", "DD-RSH-CAM band edges of the host in our DFT code (2 atoms): 7 s on 16 vCPUs (AMD EPYC).", "DD-RSH-CAM relaxation, with a search for lower states, in our DFT code, 8 runs (54 atoms): 884 to 2,926 s each on 8 vCPUs (Intel Xeon).", "HSE06 relaxation, with a search for lower states, in our DFT code (54 atoms): 22 s on one H100.", "HSE06 single point, with a search for lower states, in our DFT code (54 atoms): 691 s on 8 vCPUs (Intel Xeon).", "DD-RSH-CAM relaxation, with a search for lower states, in our DFT code (54 atoms): 36 s on one H100.", "DD-RSH-CAM single point, with a search for lower states, in our DFT code (54 atoms): 414 s on 8 vCPUs (Intel Xeon).", "HSE06 single point of a reference in our DFT code, 2 runs (2 to 4 atoms): 24 to 35 s each on 8 vCPUs (AMD EPYC).", "r²SCAN single point, with a search for lower states, in our DFT code, 5 runs (54 atoms): 77 to 270 s each on 8 vCPUs (AMD EPYC, AMD EPYC 9755, Intel Xeon).", "r²SCAN single point of a reference in our DFT code, 2 runs (2 to 4 atoms): 4 to 6 s each on 8 vCPUs (AMD EPYC).", "G₀W₀ of the host in our DFT code (2 atoms): 72 s on 16 vCPUs (Intel Xeon).", "G₀W₀ of a doped supercell in our DFT code, 2 runs (54 atoms): 219 to 534 s each on 16 vCPUs (AMD EPYC, Intel Xeon)."]}